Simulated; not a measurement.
{"formula": "Cd4TeSe3", "space_group": "P-43m", "property": "barrier to an atom's migration", "of": {"atom": "Se", "mechanism": "interstitial", "path": "the easiest"}, "method": {"name": "r²SCAN+rVV10 in a supercell, on paths from nudged elastic bands in the learned potential PET-MAD", "program": "The DFT code, with UPET 0.3.1 and ASE 3.30 for the paths", "known_error": "For insulators' own interstitials we have compared only four barriers with measurements, and plain r²SCAN was 0.2 to 0.4 eV too low for F in three fluorites, and 0.06 for Ag in AgBr."}, "notes": ["The barrier is the least energy, above the lowest form of one isolated interstitial, at which the hops that were found join into an endless path. The energy to make the interstitial, its binding to other defects, and zero-point motion are left out.", "The supercell has 64 atoms and repeats every 12.4 Å, with the crystal's lattice held. The supercell is neutral, but its interstitial may pass charge to the crystal's bands, and a real one may be charged.", "The potential's own values, the hops' lengths, the neighbours at the saddle and the size corrections come from structures that the learned potential PET-MAD relaxed and DFT didn't. The potential was trained on r²SCAN.", "Each energy has its own size correction, for the strain between the defect and its periodic copies, which the potential finds in a cell of 256 atoms.", "For such a defect a potential can be much farther from DFT than for a simple ion in a salt.", "Fixed settings of the search for hops, unless a run says otherwise: BFGS relaxes the defect's forms to 0.015 eV/Å or for 150 steps, whichever comes first. A band starts with 5 to 9 images between its ends, and has springs of 1 eV/Å² and the improved tangent. FIRE moves it to 0.3 eV/Å or for 25 steps, and then, with its top image climbing and looser limits for the others, to 0.04 eV/Å or for 80 steps. A band that passes a resting place is split there. A top image that hasn't settled is then moved on its own, by BFGS. A hop is given up if its ends relax to other places, if over 0.12 eV/Å is left on its top image, or if an atom jumps over 2.2 Å between images. In a larger cell BFGS relaxes each form and saddle to 0.01 eV/Å or for 110 steps, with a saddle kept from moving along its band. Any band still running 120 minutes into the search is stopped, and so is any relaxation at 180 minutes.", "Fixed settings of DFT's correction of a hop: it takes up to 10 quasi-Newton steps, which start from the potential's force constants and move no atom over 0.2 Å. They end once the next is predicted to change the energy by under 0.02 eV, or 0.06 after the last that is allowed, and that change is added. A saddle whose first forces reach 0.15 eV/Å (rms) is also tested by a step off it, if any step is left.", "The values leave out spin–orbit coupling.", "The remaining notes are on the crystal's structure and ground state.", "Without spin–orbit coupling, a narrow gap in r²SCAN+rVV10 of a compound of Sb, Te, Hg or Tl can be too wide as well as too narrow.", "With spin–orbit coupling a gap in r²SCAN+rVV10 is usually too narrow, so it needn't be nearer the real one than the gap without."], "caution": "Some of these results are doubtful; see the notes after them.", "values": {"barrier_eV": 0.46, "path_crosses_the_crystal": "in all three directions", "hops_calculated_in_DFT": [{"between": "form A and form A", "atoms_move_by_Å": [2.21, 1.27, 1.27], "saddle_above_the_lowest_form_eV": 0.46}, {"between": "form A and form A", "atoms_move_by_Å": [2.13, 1.29, 1.27], "saddle_above_the_lowest_form_eV": 0.46}, {"between": "form A and form A", "atoms_move_by_Å": [2.16, 1.27, 1.27], "saddle_above_the_lowest_form_eV": 0.46}, {"between": "form A and form B", "atoms_move_by_Å": [2.0, 0.82], "saddle_above_the_lowest_form_eV": 0.52}, {"between": "form B and form C", "atoms_move_by_Å": [2.17, 1.3], "saddle_above_the_lowest_form_eV": 0.57}], "neighbours_of_the_atom_that_moves_farthest": {"at_the_limiting_saddle": "1 Cd at 2.51 Å, 4 more Cd at 3.18 to 3.65 Å and 2 Te at 3.75 to 4.28 Å", "nearest_other_atom_there": "Se at 2.64 Å", "nearest_Cd_there_had_they_not_moved": "1.71 Å"}, "size_correction_in_the_barrier_eV": 0.0, "by_the_learned_potential_alone": {"barrier_eV": 0.44, "energies_along_the_limiting_hop_without_size_correction_eV": [0.0, 0.19, 0.19, 0.44, 0.19, 0.19, 0.01], "limiting_hop_bows_by_Å": 0.4}}, "structure": {"cell": {"a": 6.206}, "sites": [["Cd", "4e", 0.2589, 0.2589, 0.2589], ["Te", "1a", 0, 0, 0], ["Se", "3c", 0, 0.5, 0.5]], "relaxed_in": "r²SCAN+rVV10", "starting_structure": "an ordered model of a disordered alloy, made by putting other elements into a structure from the Materials Project or the Crystallography Open Database and relaxing it with the learned potential PET-OMat"}, "ground_state": {"method": "r²SCAN+rVV10", "program": "dft", "energy_above_hull_meV_per_atom": 11, "magnetic_order": "none"}, "notes_on_the_results": {"notes": ["As the potential relaxes it, without DFT, the interstitial can rest in several forms. Form A is a pair of Se atoms 2.36 Å apart, in place of one on a site of Se. Form B, which is 0.16 eV higher, is a pair of Se atoms 2.44 Å apart, in place of one on a site of Se. Form C, which is 0.32 eV higher, is at (0.10, 0.10, 0.90), with 3 Cd at 2.60 to 2.71 Å and 1 Te at 2.72 Å (1 atom of Te has moved 1.7 Å).", "For the lowest interstitial, the limiting saddle and the other saddles, DFT's energy is that of a structure which the potential relaxed and DFT didn't, since DFT's forces on it were already small. The path also needs 1 other kind of hop, with a lower saddle, which this calculation left to the potential.", "The interstitial and the saddle were both started with a spin, and ended with none.", "On the potential's interstitial and saddle, r²SCAN+rVV10 found forces of 0.03 eV/Å (rms), so small that the energy to be gained by relaxing was only estimated.", "In the supercell the potential has 0.43 eV for the saddle that limits its own easiest path, and on the same structures, with no atom moved, a second potential, PET-OMat, has 0.42 eV.", "The search follows a limited number of forms and hops, and can miss a lower path. Of 17 candidate hops, 11 were followed to a saddle, and 5 of those proved to be several hops in a row."]}, "run_times": {"this_property": ["The learned potential PET-MAD, relaxations and nudged elastic bands for an interstitial's hops (65 atoms, at least 11 paths, minima and saddles relaxed again with 257 atoms): 22 min on 16 vCPUs (Intel Xeon).", "The learned potential PET-MAD, finite-difference Hessian to precondition DFT's steps, 6 runs (65 atoms): 45 to 52 s each on 4 vCPUs (Intel Xeon), summing to 4.8 min.", "r²SCAN+rVV10 single point, 6 runs (65 atoms, 4 k-points, spin-polarised): 54 to 67 s each on 16 vCPUs (AMD EPYC), summing to 6.1 min.", "Together these used 7.9 vCPU-hours."]}}